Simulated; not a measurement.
{"subject": "Diffusion of Al along the Σ5 (210)[001] symmetric tilt boundary of W (bcc)", "series": ["Solutes and the host's own atoms diffusing along the Σ5 (210)[001] symmetric tilt boundary of W (bcc), in which the moving element changes", "Diffusion of Al along grain boundaries of W (bcc), in which the boundary changes", "Diffusion of Al along the Σ5 (210)[001] symmetric tilt boundary of metals, in which the host changes"], "method": "Plane-wave PAW r²SCAN, at a cutoff of 330 eV, with no spin–orbit coupling, zero-point energy, tunnelling or entropy. The periodic cell has 146 sites and one defect, 7.1 Å from its images. Its size is fixed, as are the atoms at its second boundary, 13.2 Å away. The perfect crystal's cell has 128 sites, and meshes that are about as dense. A learned potential proposed the defect's forms and the hops between them, some of several atoms at once, within about 4.5 Å of the boundary. An optimiser of ours then relaxed on r²SCAN's forces the forms that might be lowest, and the forms and saddles of the lowest routes, aiming at 0.03 eV/Å, on 4 k-points and with a Gaussian smearing of 0.25 eV. Those runs had no spin. It passed by those of the host's hops that the potential, corrected by the case's DFT results, put about 0.3 eV or more under their route's top. For some lesser hop it found only a path that stays under the route's top, and no saddle. Hops in which atoms pass from site to site in a ring round the cell were left out. Each relaxed hop was traced from end to end, in steps that move no atom by more than about 1 Å, so a short one may have no points but its ends and its top. No frequencies were calculated. Each energy is a single point on 24 k-points, with a search for lower electronic states, extrapolated from a smearing of 0.15 eV. There the program solves a few k-points and interpolates to the rest, and the search's trials take a coarser mesh. The other methods are such single points on r²SCAN's deciding structures, on 24 k-points, scaled to their own volume of W: PBEsol (330 eV, lengths × 0.9952) and RPBE (330 eV, lengths × 1.0091). Lengths, charges and moments are r²SCAN's. A route is a chain of hops that carries Al on without end, at least partly along the named direction, and its migration barrier is its highest point over that defect's lowest form. A guest and its vacancy or extra atom travel together, within about half the cell's width, so routes on which they part are left out. Each activation energy counts from the lowest state in its own cell, so where the boundary binds the mover it can have a higher one than the crystal and still carry more. An activation energy adds the cost of forming that defect from the lowest state of Al in the same cell, with the host's atoms taken from or given to the perfect crystal.", "known_errors": "In random cases without a gap, a second search, twice as hard and on another potential, changed the easiest direction's value by 0.03 eV on average (2% of the mean value), and by over 0.1 eV in 4 of 32, and the other direction's by 0.02 eV on average (1% of the mean value), and by over 0.1 eV in 3 of 32. In tests, mostly of metals' grain boundaries, a new search in a cell of about twice the area changed the easiest direction's value by 0.15 eV on average (8% of the mean value), and by over 0.1 eV in 7 of 12, and the other direction's by 0.13 eV on average (6% of the mean value), and by over 0.1 eV in 3 of 11. One ordered boundary or interface at 0 K isn't a real one, which is more disordered and has many routes.", "lab_check": "This sort missed its lab check, of activation energies in metals. Differences between guests in one metal were off by 0.41 eV, or 148% of their measured size. Differences between metals' self-diffusion were off by 0.50 eV, or 54% of their measured size. Most guests' measurements are of the triple product, which includes segregation, and were compared with the route's top over the guest in the perfect crystal. The median of three of our higher-energy boundaries stood for a polycrystal. Each was taken in its easiest direction, though a real polycrystal needs the harder ones too.", "clean_boundary": {"method": "r²SCAN", "crystal": "bcc", "sigma": 5, "disorientation_deg": 36.87, "energy_J_m2": 2.856, "excess_volume_A": 0.3, "work_of_separation_J_m2": 5.21, "roomiest_hole_radius_A": 2.09, "roomiest_hole_radius_in_the_bulk_A": 1.77, "repeat_in_coincidence_cells": 4, "found_by": "A search of 7,752 trials on interatomic potentials, ranked by the learned PET-MAD, varied the grains' slide, the boundary's number of atoms and its repeat, at the crystal's composition. r²SCAN relaxed the lowest candidates, and this is the lowest of those that ended soundly, or the simplest that ties with it. Another form lies within 3% of its energy."}, "doubts": ["Some of these results are doubtful; see the notes after them."], "in_the_perfect_crystal": [{"defect": "Al on a site", "searched": {"PET-MAD": {"starts": 5, "forms": 1}, "r²SCAN": {"forms": 1}}, "forms": [{"form": "A", "Al": {"neighbours_A": {"W": [2.77, 2.77, 2.77, 2.77, 2.77, 2.77, 2.77, 2.77, 3.13, 3.13, 3.13, 3.13, 3.13, 3.13]}, "next_atom_beyond_those_A": 4.48, "Voronoi_volume_A3": 16.1, "from_the_nearest_W_site_A": 0.0, "Bader_charge_e": 1.59}, "over_the_lowest_form_eV": {"r²SCAN": 0.0}}], "lowest_form_over_the_lowest_state_of_Al_here_eV": {"r²SCAN": 0.0, "PBEsol": 0.0, "RPBE": 0.0}}, {"defect": "Al in place of W, with one W vacancy", "searched": {"PET-MAD": {"starts": 25, "forms": 6, "paths": 15}, "r²SCAN": {"forms": 2, "paths": 2, "further_tops_looked_at": 1}}, "forms": [{"form": "A", "Al": {"neighbours_A": {"W": [2.73, 2.73, 2.73, 2.8, 2.8, 2.8, 2.9, 3.03, 3.03, 3.03, 3.23, 3.23, 3.24]}, "next_atom_beyond_those_A": 4.32, "Voronoi_volume_A3": 17.9, "from_the_nearest_W_site_A": 0.16, "Bader_charge_e": 1.47}, "emptiest_W_site_before_it_was_emptied": {"neighbours_A": {"W": [2.74, 2.74, 2.74, 2.74, 2.74, 2.74, 2.74, 2.74, 3.17, 3.17, 3.17, 3.17, 3.17, 3.17]}, "next_atom_beyond_those_A": 4.48, "Voronoi_volume_A3": 15.9}, "nearest_atom_to_that_site_now_A": 2.58, "Al_to_that_A": 2.58, "over_the_lowest_form_eV": {"r²SCAN": 0.0}}, {"form": "B", "Al": {"neighbours_A": {"W": [2.76, 2.76, 2.76, 2.76, 2.77, 2.77, 2.77, 2.77, 3.12, 3.12, 3.12, 3.13, 3.14]}, "next_atom_beyond_those_A": 4.46, "Voronoi_volume_A3": 16.4, "from_the_nearest_W_site_A": 0.01, "Bader_charge_e": 1.46}, "emptiest_W_site_before_it_was_emptied": {"neighbours_A": {"W": [2.74, 2.74, 2.74, 2.74, 2.74, 2.74, 2.74, 2.74, 3.17, 3.17, 3.17, 3.17, 3.17, 3.17]}, "next_atom_beyond_those_A": 4.48, "Voronoi_volume_A3": 15.9}, "nearest_atom_to_that_site_now_A": 2.71, "Al_to_that_A": 3.16, "over_the_lowest_form_eV": {"r²SCAN": 0.46}}], "lowest_form_over_the_lowest_state_of_Al_here_eV": {"r²SCAN": 3.38, "PBEsol": 3.24, "RPBE": 3.02}, "main_hops": [{"hop": 1, "between_forms": ["A", "A"], "atoms_that_move_A": [["Al", 2.42]], "Al_at_the_top": {"neighbours_A": {"W": [2.66, 2.66, 2.66, 2.66, 2.66, 2.66]}, "next_atom_beyond_those_A": 3.41, "Voronoi_volume_A3": 19.5, "Bader_charge_e": 1.74}, "top_over_its_two_ends_eV": {"r²SCAN": [0.67, 0.67]}, "top_over_the_lowest_form_eV": {"r²SCAN": 0.67}}, {"hop": 2, "between_forms": ["A", "B"], "atoms_that_move_A": [["W", 2.69]], "W_at_the_top": {"neighbours_A": {"W": [2.65, 2.66, 2.68, 2.7, 2.7], "Al": [2.69]}, "next_atom_beyond_those_A": 3.28, "Voronoi_volume_A3": 19.5, "Bader_charge_e": -0.21}, "top_over_its_two_ends_eV": {"r²SCAN": [2.13, 1.67]}, "top_over_the_lowest_form_eV": {"r²SCAN": 2.13}}], "lowest_route_in_any_direction": {"hops_in_a_repeat": 5, "repeat_A": 2.74, "highest_hop": 2, "migration_barrier_eV": {"r²SCAN": 2.13, "PBEsol": 1.97, "RPBE": 1.9}}}, {"defect": "Al as an interstitial, or on a site beside an interstitial W atom", "not_calculated": "The learned potential put this defect's forms, and any routes that it found, over 1 eV above another's."}], "at_the_boundary": [{"defect": "Al on a site", "searched": {"PET-MAD": {"starts": 41, "forms": 26}, "r²SCAN": {"forms": 3}}, "forms": [{"form": "A", "Al": {"height_A": 0.52, "neighbours_A": {"W": [2.52, 2.57, 2.57, 2.6, 2.64, 2.71, 2.78, 2.82, 2.87, 3.03]}, "next_atom_beyond_those_A": 3.76, "Voronoi_volume_A3": 15.2, "from_the_nearest_W_site_A": 0.38, "Bader_charge_e": 1.72}, "over_the_lowest_form_eV": {"r²SCAN": 0.0}}, {"form": "B", "Al": {"height_A": 0.51, "neighbours_A": {"W": [2.52, 2.57, 2.58, 2.61, 2.64, 2.7, 2.79, 2.82, 2.87, 3.04]}, "next_atom_beyond_those_A": 3.75, "Voronoi_volume_A3": 15.2, "from_the_nearest_W_site_A": 0.96, "Bader_charge_e": 1.71}, "over_the_lowest_form_eV": {"r²SCAN": 0.03}}], "lowest_form_over_the_lowest_state_of_Al_here_eV": {"r²SCAN": 0.0, "PBEsol": 0.0, "RPBE": 0.0}}, {"defect": "Al in place of W, with one W vacancy", "searched": {"PET-MAD": {"starts": 296, "forms": 326, "paths": 632}, "r²SCAN": {"forms": 57, "paths": 22, "further_tops_looked_at": 9}}, "forms": [{"form": "A", "Al": {"height_A": 1.08, "neighbours_A": {"W": [2.64, 2.65, 2.67, 2.71, 2.79, 2.83, 2.85, 2.92, 2.99, 3.08, 3.3, 3.38]}, "next_atom_beyond_those_A": 4.16, "Voronoi_volume_A3": 16.7, "from_the_nearest_W_site_A": 0.44}, "emptiest_W_site_before_it_was_emptied": {"height_A": 0.32, "neighbours_A": {"W": [2.52, 2.58, 2.63, 2.66, 2.74, 2.78, 2.79, 2.94, 3.04]}, "next_atom_beyond_those_A": 3.29, "Voronoi_volume_A3": 16.1}, "nearest_atom_to_that_site_now_A": 1.54, "Al_to_that_A": 5.57, "host_atoms_well_off_their_sites": 3, "over_the_lowest_form_eV": {"r²SCAN": 0.0}}, {"form": "B", "Al": {"height_A": 1.08, "neighbours_A": {"W": [2.65, 2.66, 2.67, 2.71, 2.79, 2.83, 2.86, 2.92, 2.99, 3.07, 3.31, 3.38]}, "next_atom_beyond_those_A": 4.15, "Voronoi_volume_A3": 16.7, "from_the_nearest_W_site_A": 0.41}, "emptiest_W_site_before_it_was_emptied": {"height_A": 0.32, "neighbours_A": {"W": [2.52, 2.58, 2.63, 2.66, 2.74, 2.78, 2.79, 2.94, 3.04]}, "next_atom_beyond_those_A": 3.29, "Voronoi_volume_A3": 16.1}, "nearest_atom_to_that_site_now_A": 1.64, "Al_to_that_A": 3.31, "host_atoms_well_off_their_sites": 3, "over_the_lowest_form_eV": {"r²SCAN": 0.01}}, {"form": "C", "Al": {"height_A": 1.08, "neighbours_A": {"W": [2.64, 2.66, 2.67, 2.7, 2.79, 2.83, 2.86, 2.92, 2.99, 3.07, 3.31, 3.37]}, "next_atom_beyond_those_A": 4.14, "Voronoi_volume_A3": 16.7, "from_the_nearest_W_site_A": 0.38}, "emptiest_W_site_before_it_was_emptied": {"height_A": 0.32, "neighbours_A": {"W": [2.52, 2.58, 2.63, 2.66, 2.74, 2.78, 2.79, 2.94, 3.04]}, "next_atom_beyond_those_A": 3.29, "Voronoi_volume_A3": 16.1}, "nearest_atom_to_that_site_now_A": 1.67, "Al_to_that_A": 3.32, "host_atoms_well_off_their_sites": 3, "over_the_lowest_form_eV": {"r²SCAN": 0.02}}, {"form": "D", "Al": {"height_A": 1.09, "neighbours_A": {"W": [2.63, 2.67, 2.7, 2.7, 2.75, 2.84, 2.86, 2.91, 2.99, 3.08, 3.31, 3.36]}, "next_atom_beyond_those_A": 4.18, "Voronoi_volume_A3": 16.7, "from_the_nearest_W_site_A": 0.37, "Bader_charge_e": 1.34}, "emptiest_W_site_before_it_was_emptied": {"height_A": 0.32, "neighbours_A": {"W": [2.52, 2.58, 2.63, 2.66, 2.74, 2.78, 2.79, 2.94, 3.04]}, "next_atom_beyond_those_A": 3.29, "Voronoi_volume_A3": 16.1}, "nearest_atom_to_that_site_now_A": 1.49, "Al_to_that_A": 3.2, "host_atoms_well_off_their_sites": 2, "over_the_lowest_form_eV": {"r²SCAN": 0.07}}, {"form": "E", "Al": {"height_A": 1.08, "neighbours_A": {"W": [2.6, 2.65, 2.66, 2.72, 2.75, 2.77, 2.79, 2.99, 3.01, 3.04, 3.14, 3.16, 3.22]}, "next_atom_beyond_those_A": 4.22, "Voronoi_volume_A3": 15.8, "from_the_nearest_W_site_A": 0.13, "Bader_charge_e": 1.54}, "emptiest_W_site_before_it_was_emptied": {"height_A": 0.32, "neighbours_A": {"W": [2.52, 2.58, 2.63, 2.66, 2.74, 2.78, 2.79, 2.94, 3.04]}, "next_atom_beyond_those_A": 3.29, "Voronoi_volume_A3": 16.1}, "nearest_atom_to_that_site_now_A": 1.5, "Al_to_that_A": 4.21, "host_atoms_well_off_their_sites": 3, "over_the_lowest_form_eV": {"r²SCAN": 0.43}}, {"form": "F", "Al": {"height_A": 1.05, "neighbours_A": {"W": [2.86, 2.91, 2.92, 2.93, 2.97, 3.06, 3.11, 3.12, 3.12, 3.14, 3.19, 3.2, 3.24]}, "next_atom_beyond_those_A": 3.6, "Voronoi_volume_A3": 19.5, "from_the_nearest_W_site_A": 0.45, "Bader_charge_e": 0.97}, "emptiest_W_site_before_it_was_emptied": {"height_A": 0.32, "neighbours_A": {"W": [2.52, 2.58, 2.63, 2.66, 2.74, 2.78, 2.79, 2.94, 3.04]}, "next_atom_beyond_those_A": 3.29, "Voronoi_volume_A3": 16.1}, "nearest_atom_to_that_site_now_A": 1.64, "Al_to_that_A": 4.07, "host_atoms_well_off_their_sites": 2, "over_the_lowest_form_eV": {"r²SCAN": 0.43}}, {"form": "G", "Al": {"height_A": 0.36, "neighbours_A": {"W": [2.54, 2.55, 2.59, 2.6, 2.72, 2.72, 2.73, 2.77, 2.99]}, "next_atom_beyond_those_A": 3.8, "Voronoi_volume_A3": 16.4, "from_the_nearest_W_site_A": 0.82, "Bader_charge_e": 1.72}, "emptiest_W_site_before_it_was_emptied": {"height_A": 1.05, "neighbours_A": {"W": [2.59, 2.66, 2.68, 2.68, 2.74, 2.75, 2.83, 3.07, 3.09, 3.15, 3.21, 3.28, 3.39]}, "next_atom_beyond_those_A": 4.16, "Voronoi_volume_A3": 16.4}, "nearest_atom_to_that_site_now_A": 2.27, "Al_to_that_A": 2.27, "host_atoms_well_off_their_sites": 1, "over_the_lowest_form_eV": {"r²SCAN": 1.26}}, {"form": "H", "Al": {"height_A": 0.57, "neighbours_A": {"W": [2.54, 2.55, 2.57, 2.58, 2.66, 2.76, 2.86, 2.87, 2.96]}, "next_atom_beyond_those_A": 3.82, "Voronoi_volume_A3": 16.7, "from_the_nearest_W_site_A": 0.7, "Bader_charge_e": 1.61}, "emptiest_W_site_before_it_was_emptied": {"height_A": 1.06, "neighbours_A": {"W": [2.62, 2.67, 2.68, 2.69, 2.73, 2.75, 2.86, 2.94, 3.09, 3.14, 3.15, 3.18, 3.36]}, "next_atom_beyond_those_A": 4.21, "Voronoi_volume_A3": 16.1}, "nearest_atom_to_that_site_now_A": 2.47, "Al_to_that_A": 2.47, "over_the_lowest_form_eV": {"r²SCAN": 1.89}}, {"form": "I", "Al": {"height_A": 2.56, "neighbours_A": {"W": [2.61, 2.62, 2.64, 2.67, 2.8, 2.8, 2.83, 2.92, 3.0, 3.07, 3.16, 3.28]}, "next_atom_beyond_those_A": 4.26, "Voronoi_volume_A3": 17.2, "from_the_nearest_W_site_A": 0.14}, "emptiest_W_site_before_it_was_emptied": {"height_A": 1.46, "neighbours_A": {"W": [2.74, 2.79, 2.81, 2.82, 2.83, 2.86, 2.91, 3.12, 3.18, 3.31, 3.32, 3.37, 3.38, 3.38, 3.42]}, "next_atom_beyond_those_A": 4.28, "Voronoi_volume_A3": 18.3}, "nearest_atom_to_that_site_now_A": 2.65, "Al_to_that_A": 2.74, "over_the_lowest_form_eV": {"r²SCAN": 2.53}}, {"form": "J", "Al": {"height_A": 0.53, "neighbours_A": {"W": [2.72, 2.75, 2.76, 2.77, 2.84, 2.85, 2.99, 3.0, 3.08, 3.19, 3.26, 3.26]}, "next_atom_beyond_those_A": 3.75, "Voronoi_volume_A3": 18.3, "from_the_nearest_W_site_A": 1.08, "Bader_charge_e": 1.33}, "emptiest_W_site_before_it_was_emptied": {"height_A": 1.56, "neighbours_A": {"W": [2.72, 2.73, 2.78, 2.78, 2.79, 2.81, 2.82]}, "next_atom_beyond_those_A": 3.18, "Voronoi_volume_A3": 18.0}, "nearest_atom_to_that_site_now_A": 1.46, "Al_to_that_A": 3.4, "host_atoms_well_off_their_sites": 2, "over_the_lowest_form_eV": {"r²SCAN": 2.8}}], "main_hops": [{"hop": 1, "between_forms": ["B", "E"], "atoms_that_move_A": [["Al", 2.77], ["W", 2.5], ["W", 0.9]], "Al_at_the_top": {"height_A": 1.12, "neighbours_A": {"W": [2.53, 2.6, 2.64, 2.65, 2.66, 2.69, 2.85, 3.06, 3.1, 3.17, 3.2, 3.22]}, "next_atom_beyond_those_A": 4.24, "Voronoi_volume_A3": 16.2}, "top_over_its_two_ends_eV": {"r²SCAN": [2.41, 2.0]}, "top_over_the_lowest_form_eV": {"r²SCAN": 2.42}}, {"hop": 2, "between_forms": ["one that isn't listed", "one that isn't listed"], "atoms_that_move_A": [["W", 2.33], ["W", 0.85]], "W_at_the_top": {"height_A": 0.03, "neighbours_A": {"Al": [2.58], "W": [2.6, 2.62, 2.71, 2.72, 3.13, 3.14, 3.21, 3.27, 3.29]}, "next_atom_beyond_those_A": 3.8, "Voronoi_volume_A3": 19.1, "Bader_charge_e": -0.24}, "top_over_the_lowest_form_eV": {"r²SCAN": 2.76}}, {"hop": 3, "between_forms": ["one that isn't listed", "one that isn't listed"], "atoms_that_move_A": [["W", 2.34], ["W", 0.87]], "W_at_the_top": {"height_A": 0.02, "neighbours_A": {"Al": [2.59], "W": [2.61, 2.62, 2.68, 2.73, 3.05, 3.13, 3.25, 3.26, 3.33]}, "next_atom_beyond_those_A": 3.77, "Voronoi_volume_A3": 19.1, "Bader_charge_e": -0.21}, "top_over_the_lowest_form_eV": {"r²SCAN": 2.79}}, {"hop": 4, "between_forms": ["G", "H"], "atoms_that_move_A": [["W", 2.5]], "W_at_the_top": {"height_A": 0.02, "neighbours_A": {"Al": [2.58], "W": [2.6, 2.61, 2.7, 2.72, 3.12, 3.13, 3.22, 3.27, 3.3]}, "next_atom_beyond_those_A": 3.8, "Voronoi_volume_A3": 19.1, "Bader_charge_e": -0.24}, "top_over_its_two_ends_eV": {"r²SCAN": [1.56, 0.94]}, "top_over_the_lowest_form_eV": {"r²SCAN": 2.82}}, {"hop": 5, "between_forms": ["F", "I"], "atoms_that_move_A": [["Al", 2.8], ["W", 2.4], ["W", 1.24]], "Al_at_the_top": {"height_A": 2.12, "neighbours_A": {"W": [2.57, 2.62, 2.64, 2.64, 2.73, 2.82]}, "next_atom_beyond_those_A": 3.15, "Voronoi_volume_A3": 20.2, "Bader_charge_e": 1.63}, "top_over_its_two_ends_eV": {"r²SCAN": [2.52, 0.41]}, "top_over_the_lowest_form_eV": {"r²SCAN": 2.94}}, {"hop": 6, "between_forms": ["J", "F"], "atoms_that_move_A": [["W", 1.62], ["W", 1.51], ["W", 1.48]], "W_at_the_top": {"height_A": 0.91, "neighbours_A": {"W": [2.57, 2.63, 2.63, 2.76, 2.76, 2.82, 2.89, 3.0, 3.21]}, "next_atom_beyond_those_A": 3.41, "Voronoi_volume_A3": 17.6, "Bader_charge_e": -0.04}, "top_over_its_two_ends_eV": {"r²SCAN": [0.32, 2.69]}, "top_over_the_lowest_form_eV": {"r²SCAN": 3.11}}], "lowest_route_along_[001]": {"hops_in_a_repeat": 26, "repeat_A": {"[001]": 12.68, "[1-20]": 0.0}, "highest_hop": 4, "migration_barrier_eV": {"r²SCAN": 2.82, "PBEsol": 2.75, "RPBE": 2.63}}, "lowest_route_along_[1-20]": {"hops_in_a_repeat": 17, "repeat_A": {"[001]": 0.0, "[1-20]": 7.09}, "highest_hop": 6, "migration_barrier_eV": {"r²SCAN": 3.11, "PBEsol": 3.0, "RPBE": 2.82}}}, {"defect": "Al as an interstitial, or on a site beside an interstitial W atom", "searched": {"PET-MAD": {"starts": 337, "forms": 157, "paths": 1635}, "r²SCAN": {"forms": 28, "paths": 16, "further_tops_looked_at": 38}}, "forms": [{"form": "A", "Al": {"height_A": 0.0, "neighbours_A": {"W": [2.34, 2.34, 2.56, 2.56, 2.76, 2.76, 2.88, 2.88, 2.97, 2.97]}, "next_atom_beyond_those_A": 3.88, "Voronoi_volume_A3": 14.4, "from_the_nearest_W_site_A": 1.81, "Bader_charge_e": 1.53}, "over_the_lowest_form_eV": {"r²SCAN": 0.0}}, {"form": "B", "Al": {"height_A": 2.27, "neighbours_A": {"W": [2.36, 2.45, 2.45, 2.73, 2.76, 2.77, 2.78, 2.78, 2.86]}, "next_atom_beyond_those_A": 3.2, "Voronoi_volume_A3": 14.3, "from_the_nearest_W_site_A": 0.87, "Bader_charge_e": 1.63}, "W_atom_farthest_off_a_site": {"height_A": 0.07, "neighbours_A": {"Al": [2.36], "W": [2.57, 2.57, 2.58, 2.58]}, "next_atom_beyond_those_A": 3.02, "Voronoi_volume_A3": 16.3, "from_the_nearest_W_site_A": 1.49}, "Al_to_that_A": 2.36, "host_atoms_well_off_their_sites": 1, "over_the_lowest_form_eV": {"r²SCAN": 0.09}}, {"form": "C", "Al": {"height_A": 0.0, "neighbours_A": {"W": [2.34, 2.34, 2.55, 2.56, 2.76, 2.76, 2.87, 2.88, 2.97, 2.97]}, "next_atom_beyond_those_A": 3.88, "Voronoi_volume_A3": 14.4, "from_the_nearest_W_site_A": 1.71, "Bader_charge_e": 1.53}, "over_the_lowest_form_eV": {"r²SCAN": 0.1}}, {"form": "D", "Al": {"height_A": 0.0, "neighbours_A": {"W": [2.33, 2.33, 2.55, 2.56, 2.77, 2.77, 2.88, 2.89, 2.97, 2.97]}, "next_atom_beyond_those_A": 3.87, "Voronoi_volume_A3": 14.4, "from_the_nearest_W_site_A": 1.73, "Bader_charge_e": 1.54}, "over_the_lowest_form_eV": {"r²SCAN": 0.14}}, {"form": "E", "Al": {"height_A": 0.03, "neighbours_A": {"W": [2.54, 2.54, 2.61, 2.67, 2.72, 2.72, 2.8, 3.05, 3.14]}, "next_atom_beyond_those_A": 3.37, "Voronoi_volume_A3": 16.8, "from_the_nearest_W_site_A": 1.04, "Bader_charge_e": 1.66}, "W_atom_farthest_off_a_site": {"height_A": 0.07, "neighbours_A": {"W": [2.36, 2.41]}, "next_atom_beyond_those_A": 2.69, "Voronoi_volume_A3": 15.3, "from_the_nearest_W_site_A": 1.79}, "Al_to_that_A": 2.8, "host_atoms_well_off_their_sites": 1, "over_the_lowest_form_eV": {"r²SCAN": 1.03}}, {"form": "F", "Al": {"height_A": 1.21, "neighbours_A": {"W": [2.64, 2.66, 2.66, 2.68, 2.79, 2.79, 2.8, 2.88, 2.95, 3.11, 3.14, 3.15, 3.26]}, "next_atom_beyond_those_A": 4.0, "Voronoi_volume_A3": 15.9, "from_the_nearest_W_site_A": 0.18, "Bader_charge_e": 1.63}, "W_atom_farthest_off_a_site": {"height_A": 0.05, "neighbours_A": {"W": [2.33, 2.39]}, "next_atom_beyond_those_A": 2.63, "Voronoi_volume_A3": 15.3, "from_the_nearest_W_site_A": 1.58}, "Al_to_that_A": 2.79, "host_atoms_well_off_their_sites": 1, "over_the_lowest_form_eV": {"r²SCAN": 1.38}}, {"form": "G", "Al": {"height_A": 1.17, "neighbours_A": {"W": [2.59, 2.64, 2.65, 2.68, 2.7, 2.73, 2.96, 2.96, 3.0, 3.1, 3.13, 3.21]}, "next_atom_beyond_those_A": 3.52, "Voronoi_volume_A3": 16.1, "from_the_nearest_W_site_A": 0.17, "Bader_charge_e": 1.61}, "W_atom_farthest_off_a_site": {"height_A": 0.01, "neighbours_A": {"W": [2.35, 2.36, 2.6, 2.6, 2.76, 2.82, 2.93, 2.95, 2.97, 2.98]}, "next_atom_beyond_those_A": 3.85, "Voronoi_volume_A3": 14.9, "from_the_nearest_W_site_A": 1.77}, "Al_to_that_A": 3.85, "host_atoms_well_off_their_sites": 1, "over_the_lowest_form_eV": {"r²SCAN": 1.42}}, {"form": "H", "Al": {"height_A": 1.07, "neighbours_A": {"W": [2.74, 2.77, 2.77, 2.77, 2.8, 2.86, 2.87, 2.92, 2.94, 3.02, 3.13, 3.27]}, "next_atom_beyond_those_A": 3.52, "Voronoi_volume_A3": 17.3, "from_the_nearest_W_site_A": 0.71, "Bader_charge_e": 1.44}, "W_atom_farthest_off_a_site": {"height_A": 0.09, "neighbours_A": {"W": [2.39, 2.51, 2.51, 2.71, 2.77, 2.81, 2.97, 3.06], "Al": [2.86]}, "next_atom_beyond_those_A": 3.12, "Voronoi_volume_A3": 15.6, "from_the_nearest_W_site_A": 1.73}, "Al_to_that_A": 2.86, "host_atoms_well_off_their_sites": 3, "over_the_lowest_form_eV": {"r²SCAN": 1.72}}], "main_hops": [{"hop": 1, "between_forms": ["one that isn't listed", "one that isn't listed"], "atoms_that_move_A": [["W", 2.13], ["Al", 1.62]], "Al_at_the_top": {"height_A": 0.17, "neighbours_A": {"W": [2.59, 2.65, 2.68, 2.69, 2.75, 2.83, 2.91, 2.96, 3.01]}, "next_atom_beyond_those_A": 3.31, "Voronoi_volume_A3": 17.3, "Bader_charge_e": 1.48}, "top_over_the_lowest_form_eV": {"r²SCAN": 1.25}}, {"hop": 2, "between_forms": ["E", "D"], "atoms_that_move_A": [["W", 2.29], ["W", 2.01], ["Al", 1.58]], "Al_at_the_top": {"height_A": 0.05, "neighbours_A": {"W": [2.4, 2.41, 2.61, 2.68, 2.79, 2.8, 2.82, 2.83, 2.88]}, "next_atom_beyond_those_A": 3.07, "Voronoi_volume_A3": 14.9, "Bader_charge_e": 1.57}, "top_over_its_two_ends_eV": {"r²SCAN": [0.24, 1.13]}, "top_over_the_lowest_form_eV": {"r²SCAN": 1.27}}, {"hop": 3, "between_forms": ["H", "C"], "atoms_that_move_A": [["Al", 2.53], ["W", 2.35], ["W", 2.14], ["W", 1.44], ["W", 1.12], ["W", 1.07], ["W", 1.01], ["W", 0.85]], "Al_at_the_top": {"height_A": 0.33, "neighbours_A": {"W": [2.41, 2.45, 2.48, 2.52, 2.55, 2.59, 2.68]}, "next_atom_beyond_those_A": 3.36, "Voronoi_volume_A3": 15.1, "Bader_charge_e": 1.58}, "top_over_its_two_ends_eV": {"r²SCAN": [1.15, 2.77]}, "top_over_the_lowest_form_eV": {"r²SCAN": 2.87}}, {"hop": 4, "between_forms": ["F", "G"], "atoms_that_move_A": [["W", 3.49], ["W", 2.86], ["W", 2.69]], "W_at_the_top": {"height_A": 0.66, "neighbours_A": {"W": [2.43, 2.43, 2.55, 2.7, 2.75, 2.87], "Al": [2.71]}, "next_atom_beyond_those_A": 3.08, "Voronoi_volume_A3": 15.9, "Bader_charge_e": -0.28}, "top_over_its_two_ends_eV": {"r²SCAN": [2.07, 2.03]}, "top_over_the_lowest_form_eV": {"r²SCAN": 3.45}}], "lowest_route_along_[001]": {"hops_in_a_repeat": 11, "repeat_A": {"[001]": 12.68, "[1-20]": 0.0}, "highest_hop": 2, "migration_barrier_eV": {"r²SCAN": 1.27, "PBEsol": 1.27, "RPBE": 1.19}}, "lowest_route_along_[1-20]": {"hops_in_a_repeat": 11, "repeat_A": {"[001]": 0.0, "[1-20]": 7.09}, "highest_hop": 4, "migration_barrier_eV": {"r²SCAN": 3.45, "PBEsol": 3.11, "RPBE": 3.07}}}], "result": {"in the perfect crystal": {"carried_in_r²SCAN_by": "Al in place of W, with one W vacancy", "activation_energy_eV": {"r²SCAN": 5.51, "PBEsol": 5.21, "RPBE": 4.92}}, "along [001]": {"carried_in_r²SCAN_by": "Al as an interstitial, or on a site beside an interstitial W atom", "activation_energy_eV": {"r²SCAN": 3.36, "PBEsol": 3.46, "RPBE": 3.28}}, "along [1-20]": {"carried_in_r²SCAN_by": "Al in place of W, with one W vacancy", "activation_energy_eV": {"r²SCAN": 3.89, "PBEsol": 3.71, "RPBE": 3.47}}, "segregation_energy_eV_negative_if_bound": {"r²SCAN": -0.91, "PBEsol": -0.76, "RPBE": -0.82}, "easiest_top_over_the_lowest_state_in_the_perfect_crystal_eV": {"r²SCAN": 2.46, "PBEsol": 2.7, "RPBE": 2.46}, "easiest_direction_less_the_perfect_crystal_eV": {"r²SCAN": -2.14, "PBEsol": -1.75, "RPBE": -1.65}, "agreement": "The methods agree on the sign. In r²SCAN, PBEsol and RPBE the activation energy is lower along the boundary. They span 0.49 eV, or 23% of the largest.", "with_the_segregation_energy_counted": {"about": "That difference plus the segregation energy is the change in the activation energy of the flux of Al, while it's dilute and in equilibrium with the perfect crystal. A strongly bound one soon fills its sites, and then gains less.", "easiest_direction_less_the_perfect_crystal_eV": {"r²SCAN": -3.05, "PBEsol": -2.52, "RPBE": -2.47}, "agreement": "The methods agree on the sign. In r²SCAN, PBEsol and RPBE that flux has a lower activation energy along the boundary. They span 0.58 eV, or 19% of the largest."}, "log10_rates": {"about": "The common logarithm of (kT/h) exp(−E/kT), per second, with that activation energy as E. The prefactor is assumed, and entropies and correlation are left out, so it may be off by a few powers of ten.", "at_100_C": {"easiest direction": {"r²SCAN": -32.5, "PBEsol": -33.8, "RPBE": -31.4, "spread": 2.4}, "perfect crystal": {"r²SCAN": -61.5, "PBEsol": -57.5, "RPBE": -53.6, "spread": 7.9}}, "at_400_C": {"easiest direction": {"r²SCAN": -12.0, "PBEsol": -12.8, "RPBE": -11.4, "spread": 1.4}, "perfect crystal": {"r²SCAN": -28.1, "PBEsol": -25.9, "RPBE": -23.7, "spread": 4.4}}}}, "structures": {"of": "Al as an interstitial, or on a site beside an interstitial W atom, at the boundary, relaxed in r²SCAN", "cell_A": [[12.676, 0.0, 0.0], [0.0, 7.0861, 0.0], [0.0, 0.0, 26.4684]], "boundary_at_z_A": 13.23, "symbols": "W W W W W W W W W W W W W W W W W W W W W W W W W W W W W W W W W W W W W W W W W W W W W W W W W W W W W W W W W W W W W W W W W W W W W W W W W W W W W W W W W W W W W W W W W W W W W W W W W W W W W W W W W W W W W W W W W W W W W W W W W W W W W W W W W W W W W W W W W W W W W W W W W W Al", "lowest_form_A": [[3.17, 1.64, 0.0], [10.77, 1.75, 0.14], [0.67, 1.76, 0.32], [5.54, 4.14, 1.03], [8.75, 4.18, 1.05], [2.37, 4.17, 1.06], [11.91, 4.21, 1.06], [7.13, 6.47, 1.43], [4.02, 6.43, 1.46], [10.3, 6.39, 1.52], [0.83, 6.36, 1.56], [5.5, 6.36, 24.9], [8.72, 6.39, 24.95], [2.32, 6.43, 25.01], [11.88, 6.47, 25.04], [7.11, 4.21, 25.4], [3.97, 4.17, 25.41], [10.26, 4.18, 25.42], [0.79, 4.14, 25.44], [5.67, 1.76, 26.15], [8.24, 1.75, 26.32], [5.58, 1.44, 2.28], [8.82, 1.41, 2.39], [2.4, 1.39, 2.48], [11.93, 1.38, 2.52], [7.19, 3.55, 3.08], [3.99, 3.54, 3.09], [10.37, 3.54, 3.11], [0.83, 3.53, 3.13], [5.61, 5.7, 3.68], [8.78, 5.69, 3.72], [2.43, 5.68, 3.75], [11.94, 5.68, 3.78], [7.2, 0.7, 4.43], [4.03, 0.7, 4.46], [10.36, 0.7, 4.5], [0.85, 0.69, 4.52], [5.62, 2.84, 5.15], [8.8, 2.84, 5.18], [2.44, 2.84, 5.22], [11.95, 2.84, 5.25], [7.22, 4.97, 5.83], [4.04, 4.96, 5.84], [10.38, 4.97, 5.88], [0.87, 4.96, 5.9], [5.63, 0.0, 6.53], [8.81, 0.0, 6.57], [2.46, 7.08, 6.6], [11.97, 7.08, 6.64], [7.24, 2.13, 7.26], [4.05, 2.12, 7.27], [10.39, 2.12, 7.33], [0.87, 2.11, 7.34], [5.65, 4.25, 7.92], [8.82, 4.25, 7.96], [2.47, 4.25, 8.01], [11.99, 4.24, 8.04], [7.25, 6.39, 8.64], [4.06, 6.36, 8.64], [10.41, 6.38, 8.73], [0.9, 6.37, 8.77], [5.7, 1.43, 9.3], [8.83, 1.4, 9.44], [2.48, 1.39, 9.41], [11.99, 1.38, 9.52], [7.23, 3.55, 10.05], [4.08, 3.56, 10.05], [10.39, 3.54, 10.12], [0.92, 3.54, 10.15], [5.7, 5.68, 10.65], [8.82, 5.68, 10.72], [2.57, 5.66, 10.86], [11.98, 5.63, 10.93], [7.29, 0.7, 11.64], [4.28, 0.74, 11.28], [10.42, 0.66, 11.73], [0.88, 0.59, 11.76], [5.66, 2.84, 12.1], [8.75, 2.96, 12.17], [2.49, 2.77, 12.14], [11.92, 2.95, 12.21], [7.04, 5.36, 12.91], [4.52, 5.02, 13.02], [9.5, 5.55, 13.24], [1.81, 5.03, 13.45], [11.96, 5.35, 13.55], [7.1, 2.95, 14.26], [3.85, 2.77, 14.32], [10.26, 2.96, 14.29], [0.67, 2.84, 14.37], [5.45, 0.59, 14.71], [8.59, 0.66, 14.74], [2.05, 0.74, 15.18], [11.72, 0.7, 14.83], [7.03, 5.63, 15.54], [3.77, 5.66, 15.6], [10.19, 5.68, 15.75], [0.64, 5.68, 15.81], [5.42, 3.54, 16.31], [8.62, 3.54, 16.35], [2.25, 3.56, 16.41], [11.78, 3.55, 16.42], [7.02, 1.38, 16.95], [3.86, 1.39, 17.06], [10.18, 1.41, 17.03], [0.64, 1.43, 17.17], [5.44, 6.37, 17.7], [8.6, 6.38, 17.74], [2.28, 6.37, 17.83], [11.76, 6.39, 17.82], [7.03, 4.24, 18.43], [3.87, 4.25, 18.46], [10.19, 4.25, 18.51], [0.69, 4.25, 18.55], [5.46, 2.12, 19.13], [8.62, 2.12, 19.14], [2.29, 2.12, 19.2], [11.77, 2.13, 19.21], [7.04, 7.08, 19.83], [3.88, 7.08, 19.87], [10.2, 0.0, 19.9], [0.7, 0.0, 19.94], [5.47, 4.97, 20.57], [8.63, 4.97, 20.58], [2.3, 4.96, 20.62], [11.8, 4.97, 20.64], [7.06, 2.84, 21.22], [3.9, 2.84, 21.25], [10.22, 2.84, 21.29], [0.72, 2.84, 21.32], [5.49, 0.69, 21.95], [8.65, 0.7, 21.97], [2.31, 0.7, 22.01], [11.82, 0.71, 22.04], [7.07, 5.68, 22.69], [3.91, 5.68, 22.72], [10.24, 5.69, 22.74], [0.73, 5.7, 22.79], [5.51, 3.53, 23.34], [8.65, 3.54, 23.36], [2.35, 3.54, 23.38], [11.83, 3.55, 23.39], [7.09, 1.38, 23.95], [3.93, 1.4, 23.99], [10.2, 1.41, 24.08], [0.75, 1.44, 24.18], [3.17, 0.1, 13.23]], "top_of_the_easiest_route_A": [[3.17, 1.64, 0.0], [10.77, 1.75, 0.14], [0.67, 1.76, 0.32], [5.54, 4.14, 1.03], [8.75, 4.18, 1.05], [2.37, 4.17, 1.06], [11.91, 4.21, 1.06], [7.13, 6.47, 1.43], [4.02, 6.43, 1.46], [10.3, 6.39, 1.52], [0.83, 6.36, 1.56], [5.5, 6.36, 24.9], [8.72, 6.39, 24.95], [2.32, 6.43, 25.01], [11.88, 6.47, 25.04], [7.11, 4.21, 25.4], [3.97, 4.17, 25.41], [10.26, 4.18, 25.42], [0.79, 4.14, 25.44], [5.67, 1.76, 26.15], [8.24, 1.75, 26.32], [5.62, 1.44, 2.28], [8.85, 1.41, 2.38], [2.45, 1.4, 2.47], [11.97, 1.38, 2.51], [7.23, 3.54, 3.08], [4.04, 3.54, 3.09], [10.41, 3.54, 3.1], [0.88, 3.52, 3.12], [5.67, 5.7, 3.69], [8.83, 5.69, 3.72], [2.5, 5.68, 3.75], [12.0, 5.67, 3.76], [7.26, 0.7, 4.44], [4.11, 0.69, 4.46], [10.43, 0.69, 4.47], [0.94, 0.68, 4.5], [5.69, 2.83, 5.16], [8.86, 2.84, 5.17], [2.54, 2.83, 5.21], [12.05, 2.84, 5.21], [7.3, 4.96, 5.84], [4.14, 4.96, 5.87], [10.48, 4.96, 5.85], [0.98, 4.96, 5.88], [5.74, -0.01, 6.56], [8.9, -0.02, 6.55], [2.59, 7.07, 6.6], [12.09, 7.07, 6.59], [7.33, 2.12, 7.26], [4.17, 2.11, 7.3], [10.53, 2.12, 7.25], [1.03, 2.11, 7.3], [5.78, 4.24, 7.98], [8.95, 4.25, 7.96], [2.63, 4.24, 8.01], [12.15, 4.25, 7.99], [7.37, 6.34, 8.64], [4.21, 6.36, 8.73], [10.56, 6.35, 8.66], [1.07, 6.36, 8.73], [5.78, 1.39, 9.36], [9.03, 1.41, 9.26], [2.64, 1.36, 9.46], [12.19, 1.39, 9.36], [7.41, 3.56, 10.07], [4.24, 3.53, 10.12], [10.6, 3.55, 10.05], [1.09, 3.53, 10.1], [5.88, 5.62, 10.84], [9.12, 5.61, 10.81], [2.75, 5.65, 10.91], [12.29, 5.64, 10.86], [7.58, 0.69, 11.19], [4.25, 0.66, 11.64], [10.75, 0.7, 11.35], [1.07, 0.62, 11.72], [5.77, 2.8, 12.14], [8.96, 2.78, 12.06], [2.57, 2.82, 12.14], [12.11, 2.84, 12.1], [6.52, 7.21, 13.25], [4.76, 5.1, 13.32], [7.95, 4.88, 13.35], [1.61, 5.18, 13.26], [11.21, 5.06, 13.24], [6.81, 2.86, 14.45], [3.7, 2.87, 14.39], [10.07, 2.82, 14.34], [0.58, 2.84, 14.33], [5.08, 0.72, 15.1], [8.3, 0.75, 15.18], [2.09, 0.64, 14.78], [11.59, 0.66, 14.81], [6.74, 5.64, 15.71], [3.55, 5.66, 15.63], [9.94, 5.67, 15.61], [0.42, 5.67, 15.57], [5.22, 3.57, 16.44], [8.44, 3.58, 16.4], [2.07, 3.55, 16.38], [11.6, 3.55, 16.35], [6.83, 1.42, 17.17], [3.64, 1.41, 17.12], [10.06, 1.4, 17.08], [0.52, 1.39, 17.02], [5.27, 6.38, 17.81], [8.47, 6.36, 17.8], [2.09, 6.38, 17.76], [11.64, 6.37, 17.73], [6.89, 4.26, 18.5], [3.68, 4.27, 18.5], [10.07, 4.26, 18.48], [0.53, 4.26, 18.48], [5.3, 2.13, 19.22], [8.51, 2.13, 19.19], [2.13, 2.13, 19.19], [11.67, 2.12, 19.16], [6.94, 7.08, 19.89], [3.73, 7.08, 19.9], [10.12, -0.0, 19.89], [0.58, 0.0, 19.9], [5.36, 4.97, 20.61], [8.55, 4.97, 20.61], [2.18, 4.98, 20.62], [11.71, 4.97, 20.6], [6.98, 2.84, 21.26], [3.79, 2.85, 21.28], [10.15, 2.84, 21.28], [0.63, 2.85, 21.3], [5.4, 0.7, 21.98], [8.59, 0.7, 21.98], [2.22, 0.7, 22.01], [11.75, 0.71, 22.02], [7.02, 5.68, 22.71], [3.83, 5.69, 22.74], [10.18, 5.69, 22.74], [0.66, 5.71, 22.78], [5.47, 3.53, 23.36], [8.61, 3.54, 23.37], [2.29, 3.55, 23.38], [11.78, 3.55, 23.38], [7.05, 1.38, 23.96], [3.89, 1.4, 24.0], [10.17, 1.41, 24.08], [0.71, 1.45, 24.18], [9.4, 7.04, 13.19]]}, "notes_on_the_results": {"doubts": ["For Al in place of W, with one W vacancy, at the boundary: in this narrow cell it can travel through its periodic image, by a closed row of displaced atoms or by leaving a part of itself behind, which is no lone defect's route. Such forms, and the hops whose proposed paths do so, were set aside. ", "For Al as an interstitial, or on a site beside an interstitial W atom, at the boundary: in this narrow cell it can travel through its periodic image, by a closed row of displaced atoms or by leaving a part of itself behind, which is no lone defect's route. Such forms, and the hops whose proposed paths do so, were set aside. ", "For Al as an interstitial, or on a site beside an interstitial W atom, at the boundary: at its highest point along [001] the two sides have sheared by 0.5 Å, which one defect couldn't do to a wide boundary, so that barrier may depend on the cell's width.", "For Al as an interstitial, or on a site beside an interstitial W atom, at the boundary: its highest hop along [001] moves 3 atoms at once, by 5.9 Å in all, in a cell only 7.1 Å wide, so its barrier may depend on that width.", "For Al as an interstitial, or on a site beside an interstitial W atom, at the boundary: its highest hop along [1-20] moves 3 atoms at once, by 9.0 Å in all, in a cell only 7.1 Å wide, so its barrier may depend on that width."]}, "run_times": ["search for forms and paths on the learned potential PET-MAD, 39 runs (127 to 147 atoms): 2 to 3,370 s each on 8 vCPUs (AMD EPYC, AMD EPYC 9755, Intel Xeon).", "search for forms and paths on the learned potential PET-MAD, 4 runs (145 to 147 atoms): 1,638 to 9,550 s each on 16 vCPUs (AMD EPYC, Intel Xeon).", "force constants on the learned potential PET-MAD, from which DFT's optimiser starts, 37 runs (145 to 147 atoms): 39 to 353 s each on 8 vCPUs (AMD EPYC, AMD EPYC 9755, Intel Xeon).", "r²SCAN relaxations of forms, paths and saddles in the DFT code, 44 runs (145 to 147 atoms): 12 to 313 s each on one H100.", "r²SCAN single point, with a search for lower electronic states, in the DFT code, 35 runs (127 to 147 atoms): 27 to 43 s each on one H100.", "PBEsol stresses of the perfect crystal, for its lattice, in the DFT code (1 atoms): 4 s on 16 vCPUs (AMD EPYC).", "PBEsol single point, with a search for lower electronic states, in the DFT code, 14 runs (127 to 147 atoms): 13 to 32 s each on one H100.", "RPBE stresses of the perfect crystal, for its lattice, in the DFT code (1 atoms): 5 s on 16 vCPUs (AMD EPYC).", "RPBE single point, with a search for lower electronic states, in the DFT code, 14 runs (127 to 147 atoms): 14 to 26 s each on one H100.", "r²SCAN single point, with a search for lower electronic states, in the DFT code, 2 runs (128 to 146 atoms): 241 to 611 s each on 16 vCPUs (AMD EPYC, Intel Xeon).", "PBEsol single point, with a search for lower electronic states, in the DFT code, 2 runs (128 to 146 atoms): 88 to 849 s each on 16 vCPUs (AMD EPYC, Intel Xeon).", "RPBE single point, with a search for lower electronic states, in the DFT code, 2 runs (128 to 146 atoms): 81 to 449 s each on 16 vCPUs (AMD EPYC, Intel Xeon).", "r²SCAN relaxations of forms, paths and saddles in the DFT code, 5 runs (127 to 128 atoms): 210 to 758 s each on 8 vCPUs (AMD EPYC 9755)."]}